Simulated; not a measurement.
{"formula": "Ni12PtGa3", "space_group": "P4/mmm", "property": "plasma frequency and Fermi velocity", "method": {"name": "r²SCAN", "program": "The DFT code and BoltzTraP2 26.3.1", "known_error": "In our tests on 28 metals, its plasma frequencies missed the measured ones by 13% in the median and were mostly too high, most of all in the magnets Fe and FeSn, at 1.7 and 2.6 times the measured."}, "notes": ["BoltzTraP2 interpolated the bands from 4914 irreducible k-points. The sums over the Fermi surface are at 300 K, without spin–orbit coupling. The plasma frequency is Drude's, unscreened. All electrons are taken to have one mean free path λ, which isn't calculated. Correlations that make electrons heavier are left out.", "These are the figures of the magnetic order that is given, and can change much with that order.", "The remaining notes are on the crystal's structure and ground state.", "r²SCAN can give a metal moments that are too large, or that the real one lacks, and can choose the wrong order."], "values": {"plasma_frequency_eV": 3.65, "rms_fermi_velocity_1e5_m_per_s": 2.65, "resistivity_times_mean_free_path_1e-16_ohm_m2": 13.3, "lowest_plasma_frequency_eV": 3.06, "highest_plasma_frequency_eV": 3.92, "resistivity_times_mean_free_path_along_best_axis_1e-16_ohm_m2": 11.3, "resistivity_times_mean_free_path_along_worst_axis_1e-16_ohm_m2": 20.4, "spin_polarisation_of_current_percent": 48}, "structure": {"cell": {"a": 3.569, "c": 14.187}, "sites": [["Ni", "1a", 0, 0, 0], ["Ni", "1b", 0, 0, 0.5], ["Ni", "2g", 0, 0, 0.2525], ["Ni", "4i", 0, 0.5, 0.1288], ["Ni", "4i", 0, 0.5, 0.3763], ["Pt", "1c", 0.5, 0.5, 0], ["Ga", "1d", 0.5, 0.5, 0.5], ["Ga", "2h", 0.5, 0.5, 0.2539]], "relaxed_in": "r²SCAN", "starting_structure": "a calculated one from the Alexandria database"}, "ground_state": {"method": "r²SCAN", "program": "dft", "energy_above_hull_meV_per_atom": 21, "magnetic_order": "ferromagnetic"}, "notes_on_the_results": {"notes": ["The plasma frequency is 3.92 eV in the ab plane and 3.06 along c, with a root mean square of 3.65.", "The resistivity times λ is 11.3 × 10⁻¹⁶ Ω m² in the ab plane and 20.4 along c, with a harmonic mean of 13.3.", "The mean plasma frequency is 3.15 eV for the majority spin and 1.85 eV for the minority spin, which add in squares. In these sums the two spins have 0.16 and 0.66 states per eV and atom, with root-mean-square velocities of 5.20 and 1.50 × 10⁵ m/s. With one relaxation time, the current's spin polarisation is 48%, in favour of the majority spin."]}, "run_times": {"this_property": ["r²SCAN single point with band energies, 41 runs (16 atoms, 1,352 k-points, spin-polarised): from 47 s (bands at 160 k-points) to 2.7 min (bands at 289 k-points) on 16 vCPUs, summing to 50 min.", "BoltzTraP2, band interpolation and Boltzmann transport, 5 runs (16 atoms, 31 bands): from 8 s (56 irreducible k-points) to 55 s (1,805 irreducible k-points) on 4 vCPUs, summing to 1.8 min.", "BoltzTraP2, band interpolation and Boltzmann transport (16 atoms, 31 bands, 4,914 irreducible k-points): 2.2 min on 32 vCPUs (AMD EPYC).", "Together these used 15 vCPU-hours."]}}